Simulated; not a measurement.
{"formula": "MoI2", "space_group": "Cmce", "property": "relaxed structure and ground state", "method": {"name": "revPBE", "program": "dft", "in_general": "The crystal is relaxed with density functional theory in a plane-wave PAW code, using revPBE, a GGA functional, with spin. DFT starts from a learned potential's guess (PET-MAD or PET-OMat) where that lies near the starting structure, and from the starting structure too where the guess goes far. A few collinear magnetic orders are tried wherever a moment survives, and the relaxation keeps the starting symmetry unless such an order lowers it. All this is at 0 K, for perfectly ordered crystals, without zero-point energy, spin–orbit coupling, a Hubbard U or long-range dispersion forces.", "caveats": ["Spin–orbit coupling, which is left out, may narrow this gap. In our tests on 207 iodides, pooled over methods from PBE and r²SCAN to hybrids and G₀W₀, it took 0.2 eV off the gap in the median, and up to 0.5."]}, "caution": "Some of these results are doubtful; see the notes after them.", "values": {"volume_Å3_per_atom": 46.92, "density_g_per_cm3": 4.13, "formation_energy_eV_per_atom": -0.385, "band_gap_eV": 1.59, "least_direct_gap_eV": 1.59, "magnetic_order": "none"}, "structure": {"cell": {"a": 19.43, "b": 13.185, "c": 13.185}, "sites": [["Mo", "8d", 0.0981, 0, 0], ["Mo", "8f", 0, 0.0715, 0.125], ["Mo", "8f", 0, 0.125, 0.9285], ["I", "8d", 0.2448, 0, 0], ["I", "8f", 0, 0.1695, 0.3305], ["I", "16g", 0.1018, 0.0564, 0.7946], ["I", "16g", 0.1018, 0.2054, 0.0565]], "relaxed_in": "revPBE", "starting_structure": "a measured one from the Crystallography Open Database", "before_relaxation": {"space_group": "Cmce", "cell": {"a": 15.803, "b": 12.562, "c": 12.562}, "sites": [["Mo", "8d", 0.1193, 0, 0], ["Mo", "8f", 0, 0.0654, 0.1356], ["Mo", "8f", 0, 0.1357, 0.9347], ["I", "8d", 0.2968, 0, 0], ["I", "8f", 0, 0.1505, 0.3492], ["I", "16g", 0.1233, 0.0736, 0.7915], ["I", "16g", 0.1237, 0.2086, 0.0733]]}}, "measured": ["Measured at an unlisted temperature: a = 15.803 Å, b = 12.562 Å and c = 12.562 Å (Zhurnal Neorganicheskoi Khimii 26, 1964, 1981; COD 1529547). The relaxed volume is 35.5% larger. In the measured cell, the relaxed fractional coordinates put the farthest atom 0.82 Å from its measured place."], "notes_on_the_results": {"notes": ["Relaxed MoI₂: space group Cmce, 36 atoms in the primitive cell, 46.92 Å³ per atom, 4.13 g/cm³", "Neighbours: Mo1, Mo2 and Mo3 have 4 Mo at 2.69 Å and 5 I at 2.80 to 3.00 Å. I1 has 1 Mo at 2.85 Å. I2 has 2 Mo at 3.00 Å (141° apart). I3 and I4 have 3 Mo at 2.80 to 2.81 Å.", "The strongest bonds, judged by their lengths, form layers, and the shortest contact between those is I–I at 4.95 Å.", "DFT ends in this structure both from the starting structure and from a learned potential's guess.", "Formation energy: −0.385 eV per atom, from bcc Mo (space group Im-3m) and solid I₂ (space group Cmce).", "Magnetism: no moments survive from a start with parallel spins.", "Band gap (revPBE): 1.59 eV, direct, at Γ. Spin–orbit coupling, which is left out, may narrow this gap. In our tests on 207 iodides, pooled over methods from PBE and r²SCAN to hybrids and G₀W₀, it took 0.2 eV off the gap in the median, and up to 0.5."], "on_the_method": {"caveats": ["Its layers, chains or molecules are all but unbound in this functional, so its volume probably depends on where the relaxation stopped."]}}, "run_times": {"this_calculation": ["The learned potential PET-MAD, first guess at the structure, which DFT may not use (36 atoms): 13 s on 4 vCPUs (Intel Xeon).", "revPBE single point, 2 runs (36 atoms, 8 k-points, spin-polarised): 41 s each on 4 vCPUs (AMD EPYC).", "revPBE relaxation, 5 runs (36 atoms): from 9 s (6 k-points, 2 steps) to 32 s (8 k-points, 7 steps) on 16 vCPUs (AMD EPYC), summing to 2.1 min.", "revPBE single point with band energies, 4 runs (36 atoms, 8 k-points): from 12 s (bands at 6 k-points) to 46 s (bands at 26 k-points) on 16 vCPUs, summing to 1.8 min.", "Together these used 69 vCPU-minutes."]}}